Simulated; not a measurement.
{"formula": "Li4YOsO6", "space_group": "C2", "property": "a calculation that gave no result", "of": {"calculation": "magnetocrystalline anisotropy", "settings": {"functional": "r2SCAN", "self-consistent": false}}, "method": {"name": "magnetocrystalline anisotropy, for the crystal as relaxed in r²SCAN", "program": "dft"}, "notes": ["The remaining notes are on the crystal's structure and ground state.", "With spin–orbit coupling a gap in r²SCAN is usually too narrow, so it needn't be nearer the real one than the gap without.", "The magnetic orders were compared without spin–orbit coupling, which is strong on Os, and can change which is lowest.", "r²SCAN can choose the wrong magnetic order, or give one to a crystal that really has none."], "caution": "The crystal's structure or ground state is in some doubt; see the notes after the results.", "structure": {"cell": {"a": 5.32, "b": 9.48, "c": 5.154, "beta": 107.57}, "sites": [["Li", "2a", 0, 0, 0], ["Li", "2a", 0, 0.2811, 0], ["Li", "2a", 0, 0.6781, 0], ["Li", "2b", 0, 0.8138, 0.5], ["Y", "2b", 0, 0.4793, 0.5], ["Os", "2b", 0, 0.1485, 0.5], ["O", "4c", 0.2128, 0.0003, 0.7351], ["O", "4c", 0.2353, 0.1508, 0.2658], ["O", "4c", 0.2238, 0.2972, 0.7356]], "relaxed_in": "r²SCAN", "starting_structure": "a calculated one from the Open Quantum Materials Database"}, "ground_state": {"method": "r²SCAN", "program": "dft", "energy_above_hull_meV_per_atom": 35, "magnetic_order": "antiferromagnetic"}, "notes_on_the_results": {"notes": ["The anisotropy is not settled, since second variation couldn't be solved, and self-consistent runs alone aren't made for an order of so low a symmetry. The finest k-mesh has 45 points, with a smearing of 0.05 eV.", "The remaining notes are on the crystal's structure and ground state.", "Without a U, the gap in r²SCAN of a compound with moments on an open d shell can be several times too narrow."]}, "run_times": {"this_calculation": ["r²SCAN single point with force-theorem magnetic anisotropy, stopped by an error (24 atoms, 45 k-points, spin-polarised): 39 s on 16 vCPUs (Intel Xeon).", "r²SCAN single point (24 atoms, 45 k-points, spin-polarised): 16 s on 16 vCPUs (Intel Xeon).", "pymatgen, Ewald sums of magnetic dipoles: 1 s on 4 vCPUs (AMD EPYC).", "Together these used 15 vCPU-minutes."]}}